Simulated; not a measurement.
{"material": "La5Ru3Al2", "space_group": "I2_13 (199)", "method": "Plane-wave PAW DFT in our DFT code, on a perfect, fully ordered crystal, which may really be disordered, or stable only at another pressure or temperature. The main method, r²SCAN, relaxed it at 0 K within its space group, and searched its primitive cell for a lower electronic or magnetic state. Its Fermi surface is in r²SCAN, PBEsol, LAK (the meta-GGA of Lebeda, Aschebrock and Kümmel), HSE06 and r²SCAN with spin–orbit coupling, all from that structure and any moments, with no further search. Spin–orbit coupling is left out unless it's named. The interpolated bands were cut into sheets at a row of energies, for a thermal mean at 295 K, and Chambers's formula was summed over the electrons' semiclassical orbits on them, without magnetic breakdown. Except in any section on phonons, the scattering isn't calculated. Every state is assumed to have either the same mean free path λ or the same relaxation time, whose size then cancels from the weak-field Hall coefficient. In r²SCAN, PBEsol, LAK and r²SCAN with spin–orbit coupling the sheets are the program's coarser ones, since the run with the usual ones failed. The Hall tensors for assumed scattering in r²SCAN, PBEsol, LAK and r²SCAN with spin–orbit coupling, at 295 K, and any bands' parts of them, come instead from further runs, in which our own code summed the weak-field limit of Chambers's formula over the sheets' triangles, with no orbits. Those sheets were cut at the usual accuracy.", "definitions": "The Hall tensor R is that of E = (R B) × J, and is negative for electrons. Its mean is a third of its trace. The Hall density is 1/|eR|, from that mean, and counts the carriers only for a single round pocket. ρλ is the resistivity times an equal path, and its mean is that of the mean conductivity. The Hall mobility is the size of the mean R over the mean resistivity, so in an anisotropic metal it mixes directions. It's left out where the anisotropy is extreme, or puts it above the mobility for every choice of axes. The ballistic conductance is per area of the named plane. x lies along a, y in the plane of a and b, and z at right angles to both.", "tests": "Our tests, as shares of a Hall tensor's largest component (or of 0.5e-10 m³/C, if that is more), for assumed scattering: in the main method, finer meshes and sheets moved about 4,000 metals' tensors at 0 K by a median 0.3%, about one in 100 by over 10%, and the worst by 56%. Our own sum over the triangles stands in for the orbits where the usual sheets failed, where ρλ differs over tenfold between directions, or where the tensors at 0 and 295 K lie very far apart. In PBEsol, VASP with BoltzTraP2 repeated 131 cells of up to 8 atoms within a median 2.5% for equal paths and 5% for equal times, though a tenth were over about 20% off, and the worst 73%. The finer settings moved the mean transverse magnetoresistance at 100 T nm by a median 0.3% of itself and up to 20%, where it's over 0.001%. HSE06's k-mesh is twice as coarse as the others', and neither it nor the phonons' meshes were tested.", "lab_check": "Our Hall coefficients missed their lab check, which was fixed beforehand for equal paths. In 15 nonmagnetic compounds at room temperature, two of them silicides and none an aluminide, the main method's differed from the measured ones by a median 59%, with one sign wrong, and 5 of 14 elements' signs were wrong too. For equal times the compounds' differed by 57%, with no sign wrong. With the phonons' own scattering they differed by 39%, with no sign wrong, in the 14 that gave a value. Most of the measurements are of films or were read off figures, and three doubtful ones were left out. Other studies of three of our worst misses, which we looked for only afterwards, differ from those used by up to tenfold and lie nearer to ours, so these figures may overstate our errors up to twofold.", "doubts": ["Some of these results are doubtful; see the notes after them."], "with_the_phonons'_scattering": "Its phonons weren't calculated, so its stability is unchecked too.", "Hall_coefficient_at_295_K_for_assumed_scattering_1e-10_m3_C": {"r²SCAN": {"equal_mean_free_paths": 1.59, "equal_relaxation_times": 1.07}, "PBEsol": {"equal_mean_free_paths": 4.02, "equal_relaxation_times": 2.25}, "LAK": {"equal_mean_free_paths": -1.99, "equal_relaxation_times": -3.02}, "HSE06": {"equal_mean_free_paths": 3.72, "equal_relaxation_times": 3.47}, "r²SCAN with spin–orbit coupling": {"equal_mean_free_paths": 0.98, "equal_relaxation_times": 0.218}}, "its_mean_for_equal_paths": {"sign": "The methods disagree on its sign.", "range_across_methods_1e-10_m3_C": 6.01, "as_percent_of_their_mean_size": 240.0}, "from_that_mean": {"r²SCAN": {"sign": "as of holes", "Hall_density_1e22_per_cm3": 3.93, "Hall_density_per_atom": 0.968, "Hall_mobility_for_each_nm_of_path_cm2_V_s": 0.513}, "PBEsol": {"sign": "as of holes", "Hall_density_1e22_per_cm3": 1.55, "Hall_density_per_atom": 0.383, "Hall_mobility_for_each_nm_of_path_cm2_V_s": 1.22}, "LAK": {"sign": "as of electrons", "Hall_density_1e22_per_cm3": 3.13, "Hall_density_per_atom": 0.773, "Hall_mobility_for_each_nm_of_path_cm2_V_s": 0.648}, "HSE06": {"sign": "as of holes", "Hall_density_1e22_per_cm3": 1.68, "Hall_density_per_atom": 0.414, "Hall_mobility_for_each_nm_of_path_cm2_V_s": 1.1}, "r²SCAN with spin–orbit coupling": {"sign": "as of holes", "Hall_density_1e22_per_cm3": 6.37, "Hall_density_per_atom": 1.57, "Hall_mobility_for_each_nm_of_path_cm2_V_s": 0.31}}, "by_band_in_r²SCAN_for_equal_paths": {"about": "The bands near the Fermi level, upwards in energy, but for those with next to no part. Two that a screw axis sticks together on a face of the zone count as one.", "bands": [{"percent_of_the_conductivity": 0.7, "part_of_the_mean_Hall_coefficient_1e-10_m3_C": 0.703}, {"percent_of_the_conductivity": 57.8, "part_of_the_mean_Hall_coefficient_1e-10_m3_C": 9.58}, {"percent_of_the_conductivity": 41.2, "part_of_the_mean_Hall_coefficient_1e-10_m3_C": -8.44}, {"percent_of_the_conductivity": 0.2, "part_of_the_mean_Hall_coefficient_1e-10_m3_C": -0.197}, {"percent_of_the_conductivity": 0.0, "part_of_the_mean_Hall_coefficient_1e-10_m3_C": -0.059}]}, "magnetoresistance": {"about": "The rise of the resistivity in a field, in % and to no finer than 0.001, for equal paths. It depends only on the field times the path. A mean is over fields and currents along x, y and z. These values have no lab check.", "transverse_mean": {"r²SCAN": {"100 T nm": 2.6, "1000 T nm": 67.0}, "PBEsol": {"100 T nm": 2.6, "1000 T nm": 76.0}, "LAK": {"100 T nm": 2.4, "1000 T nm": 58.0}, "HSE06": {"100 T nm": 2.7, "1000 T nm": 78.0}, "r²SCAN with spin–orbit coupling": {"100 T nm": 2.7, "1000 T nm": 67.0}}, "longitudinal_mean": {"r²SCAN": {"100 T nm": 1.4, "1000 T nm": 24.0}, "PBEsol": {"100 T nm": 1.2, "1000 T nm": 23.0}, "LAK": {"100 T nm": 1.3, "1000 T nm": 24.0}, "HSE06": {"100 T nm": 1.5, "1000 T nm": 27.0}, "r²SCAN with spin–orbit coupling": {"100 T nm": 1.5, "1000 T nm": 25.0}}}, "Fermi_surface": {"r²SCAN": {"rho_lambda_1e-16_ohm_m2": 31.0, "mean_speed_1e5_m_s": 2.58, "ballistic_conductance_1e15_S_m2": {"(001)": 0.242, "(110)": 0.241, "(111)": 0.242}}, "PBEsol": {"rho_lambda_1e-16_ohm_m2": 33.0, "mean_speed_1e5_m_s": 2.45, "ballistic_conductance_1e15_S_m2": {"(001)": 0.226, "(110)": 0.226, "(111)": 0.228}}, "LAK": {"rho_lambda_1e-16_ohm_m2": 30.7, "mean_speed_1e5_m_s": 2.56, "ballistic_conductance_1e15_S_m2": {"(001)": 0.246, "(110)": 0.242, "(111)": 0.243}}, "HSE06": {"rho_lambda_1e-16_ohm_m2": 33.7, "mean_speed_1e5_m_s": 3.07, "ballistic_conductance_1e15_S_m2": {"(001)": 0.223, "(110)": 0.222, "(111)": 0.222}}, "r²SCAN with spin–orbit coupling": {"rho_lambda_1e-16_ohm_m2": 31.6, "mean_speed_1e5_m_s": 2.53, "ballistic_conductance_1e15_S_m2": {"(001)": 0.238, "(110)": 0.236, "(111)": 0.237}}}, "at_0_K": {"Hall_coefficient_1e-10_m3_C": {"r²SCAN": {"equal_mean_free_paths": 3.77, "equal_relaxation_times": 3.18}}, "largest_change_of_a_component_with_finer_meshes_and_sheets_in_r²SCAN": {"equal_mean_free_paths": {"1e-10_m3_C": 0.012, "percent_of_the_largest_component": 0.3}, "equal_relaxation_times": {"1e-10_m3_C": 0.004, "percent_of_the_largest_component": 0.1}}}, "copper_calculated_likewise": {"Hall_coefficient_at_295_K_1e-10_m3_C": {"with_the_phonons'_scattering": {"r²SCAN": -0.399, "PBEsol": -0.389, "RPBE": -0.477}, "equal_mean_free_paths": {"r²SCAN": -0.357, "PBEsol": -0.358, "LAK": -0.35, "HSE06": -0.375}, "equal_relaxation_times": {"r²SCAN": -0.452, "PBEsol": -0.453, "LAK": -0.444, "HSE06": -0.472}}, "transverse_magnetoresistance_at_100_T_nm_percent": {"r²SCAN": 0.027, "PBEsol": 0.027, "LAK": 0.027, "HSE06": 0.028}}, "structure_in_r²SCAN": {"conventional_cell": {"lengths_A": [9.9527, 9.9527, 9.9527], "angles_deg": [90.0, 90.0, 90.0]}, "primitive_vectors_A": [[-4.9763, 4.9763, 4.9763], [4.9763, -4.9763, 4.9763], [4.9763, 4.9763, -4.9763]], "fractional_sites": [["La", 0.2097, 0.2097, 0.2097], ["La", 0.5, 0.0, 0.2903], ["La", 0.0, 0.2903, 0.5], ["La", 0.2903, 0.5, 0.0], ["La", 0.25, 0.6905, 0.4405], ["La", 0.75, 0.8095, 0.0595], ["La", 0.4405, 0.25, 0.6905], ["La", 0.0595, 0.75, 0.8095], ["La", 0.6905, 0.4405, 0.25], ["La", 0.8095, 0.0595, 0.75], ["Ru", 0.25, 0.1155, 0.8655], ["Ru", 0.75, 0.3845, 0.6345], ["Ru", 0.8655, 0.25, 0.1155], ["Ru", 0.6345, 0.75, 0.3845], ["Ru", 0.1155, 0.8655, 0.25], ["Ru", 0.3845, 0.6345, 0.75], ["Al", 0.585, 0.585, 0.585], ["Al", 0.5, 0.0, 0.915], ["Al", 0.0, 0.915, 0.5], ["Al", 0.915, 0.5, 0.0]]}, "notes_on_the_results": {"doubts": ["In HSE06 the program warned of a possible lower state, with a gap or unpaired spins, though true metals can get that warning too. None was searched for.", "In r²SCAN its bands' parts of the mean Hall coefficient for equal paths nearly cancel, so unequal scattering could change even its sign.", "In r²SCAN with spin–orbit coupling the Hall tensor's terms change sharply with energy, which our row of energies may not resolve, so at 295 K it may be 10% off or more."]}, "run_times": ["r²SCAN relaxation of the crystal, with a search for lower electronic states, in our DFT code (20 atoms): 1,069 s on 32 vCPUs (Intel Xeon).", "r²SCAN Fermi sheets at 295 K, with their orbits in a magnetic field, in our DFT code, in which at least one calculation stopped for want of memory: 197 s on 16 vCPUs (Intel Xeon).", "r²SCAN Fermi sheets at 295 K, with their orbits in a magnetic field, in our DFT code (20 atoms): 143 s on 16 vCPUs (AMD EPYC 9755).", "r²SCAN Fermi sheets at 0 K, with their orbits in a magnetic field, in our DFT code, 2 runs (20 atoms): 69 to 133 s each on 16 vCPUs (Intel Xeon).", "PBEsol Fermi sheets at 295 K, with their orbits in a magnetic field, in our DFT code, in which at least one calculation stopped for want of memory: 350 s on 16 vCPUs (Intel Xeon).", "PBEsol Fermi sheets at 295 K, with their orbits in a magnetic field, in our DFT code (20 atoms): 51 s on 16 vCPUs (AMD EPYC).", "LAK Fermi sheets at 295 K, with their orbits in a magnetic field, in our DFT code, in which at least one calculation stopped for want of memory: 159 s on 16 vCPUs (AMD EPYC).", "LAK Fermi sheets at 295 K, with their orbits in a magnetic field, in our DFT code (20 atoms): 119 s on 16 vCPUs (Intel Xeon).", "HSE06 Fermi sheets at 295 K, with their orbits in a magnetic field, in our DFT code (20 atoms): 346 s on 16 vCPUs (AMD EPYC).", "r²SCAN with spin–orbit coupling Fermi sheets at 295 K, with their orbits in a magnetic field, in our DFT code, in which at least one calculation stopped for want of memory: 863 s on 16 vCPUs (AMD EPYC).", "r²SCAN with spin–orbit coupling Fermi sheets at 295 K, with their orbits in a magnetic field, in our DFT code (20 atoms): 473 s on 16 vCPUs (Intel Xeon).", "r²SCAN Fermi sheets at 295 K, for the sum over their triangles, in our DFT code (20 atoms): 1,313 s on 16 vCPUs (Intel Xeon).", "PBEsol Fermi sheets at 295 K, for the sum over their triangles, in our DFT code (20 atoms): 766 s on 16 vCPUs (Intel Xeon).", "LAK Fermi sheets at 295 K, for the sum over their triangles, in our DFT code (20 atoms): 1,009 s on 16 vCPUs (Intel Xeon).", "r²SCAN with spin–orbit coupling Fermi sheets at 295 K, for the sum over their triangles, in our DFT code, in which at least one calculation stopped for want of memory: 662 s on 16 vCPUs (AMD EPYC).", "r²SCAN with spin–orbit coupling Fermi sheets at 295 K, for the sum over their triangles, in our DFT code, in which at least one calculation stopped for want of memory: 247 s on 32 vCPUs (AMD EPYC).", "r²SCAN with spin–orbit coupling Fermi sheets at 295 K, for the sum over their triangles, in our DFT code (20 atoms): 2,149 s on 32 vCPUs (AMD EPYC)."]}